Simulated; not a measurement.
{"formula": "HgGe2S2", "space_group": "R-3m", "property": "orbital make-up of the electronic states", "method": {"name": "r²SCAN+rVV10, with Löwdin's projections of the states", "program": "our DFT code", "known_error": "In our tests on 61 crystals, our DFT code and VASP agreed within 0.05 eV on a centre and 1 point on a share nine times in ten, but another choice of orbitals often changes a share by 10 to 60% of itself, and typically moves a centre by 0.1 eV, or by 0.3 for an early metal's d and 0.7 for a metal's p."}, "notes": ["Our DFT code projects the states on free atoms' orbitals, made orthogonal by Löwdin's method, and our own script averages over energy, so counts and shares are approximate.", "A shell's centre is the mean energy of the middle 80% of its filled states, over all its element's atoms, and its marks are the means around their 10% and 90% points. Its count includes its share of the bonds, so a formally empty shell has one too.", "Energies are from the valence-band top, and states are counted down to −17 eV. A shell may have gaps between its marks, so its centre is a mean and needn't be a level. Weight in a distant band can pull a mark far out, and the centre too.", "The shares of the highest filled and the lowest empty state are means over any states that are degenerate with them. Those within 0.3 eV can differ, since a flatter band nearby can outweigh that state.", "The rest of the states lies in shells that aren't named, such as most elements' outer s, or in no orbital, as between the atoms. Most metals' empty p shells aren't projected on, so their neighbours' counts and shares take in part of that weight.", "These states are calculated without spin–orbit coupling, which would split Hg 5d."], "caution": "The crystal's structure or ground state is in some doubt; see the notes after the results.", "structure": {"cell": {"a": 3.584, "c": 31.254}, "sites": [["Hg", "3a", 0, 0, 0], ["Ge", "6c", 0, 0, 0.1985], ["S", "6c", 0, 0, 0.4283]], "relaxed_in": "r²SCAN+rVV10", "starting_structure": "a calculated one from the Alexandria database"}, "values": {"filled_shells": {"Hg 5d": {"electrons_per_atom": 10.0, "centre_eV": -6.05, "lower_mark_eV": -6.4, "upper_mark_eV": -5.7}, "Ge 4s": {"electrons_per_atom": 1.6, "centre_eV": -8.68, "lower_mark_eV": -14.2, "upper_mark_eV": -2.1}, "Ge 4p": {"electrons_per_atom": 2.2, "centre_eV": null, "lower_mark_eV": null, "upper_mark_eV": -2.6}, "S 3p": {"electrons_per_atom": 4.4, "centre_eV": -4.67, "lower_mark_eV": -8.3, "upper_mark_eV": -2.3}}, "shares_within_0.3_eV_of_the_valence_band_top_percent": {"S 3p": 49, "Ge 4s": 32, "Ge 4p": 10, "the rest": 9}, "shares_within_0.3_eV_of_the_conduction_band_bottom_percent": {"Ge 4p": 35, "S 3p": 25, "Ge 4s": 17, "the rest": 23}, "shares_of_the_highest_filled_state_percent": {"S 3p": 51, "Ge 4s": 32, "Ge 4p": 6, "the rest": 10}, "shares_of_the_lowest_empty_state_percent": {"Ge 4p": 39, "S 3p": 22, "Ge 4s": 18, "the rest": 20}}, "ground_state": {"method": "r²SCAN+rVV10", "program": "our DFT code", "energy_above_hull_meV_per_atom": 58, "magnetic_order": "none"}, "notes_on_the_results": {"notes": ["Part of Ge 4p lies far down, among the s bands, which pull its lower mark down to −14.3 eV, and can pull its centre too, which comes out at −6.20 eV, so neither is given as a value.", "The remaining notes are on the crystal's structure and ground state.", "In r²SCAN+rVV10, a gap as narrow as this crystal's is often half the real one, or less."]}, "run_times": {"this_property": ["Our DFT code, r²SCAN+rVV10 single point with density of states (5 atoms, 10×10×10 k-mesh, 18×18×18 k-mesh for the density of states): 17 s on 16 vCPUs (Intel Xeon)."]}}